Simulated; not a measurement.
{"formula": "CdZn3Se4", "space_group": "Amm2", "property": "point defect", "of": {"defect": "Li on Cd's site"}, "method": {"name": "r²SCAN+rVV10 supercell at one k-point, searched from several starting structures in PBEsol, corrected for its size, and set against HSE06's band edges", "program": "VASP 6.6.1, with our DFT code for the band edges and the permittivity, and pydefect 0.10.1 for the correction", "known_error": "Twenty-four acceptors' levels were 0.26 eV from measured ones on average, and mostly too deep; formation energies were 0.5 eV off for Schottky and Frenkel pairs, nearly all in halides, and a like calculation of neutral oxygen vacancies was 0.8 eV off."}, "notes": ["Charges from +1 to −1 were calculated, in a supercell of 48 atoms whose images lie 10.8 Å apart. There, at one mean-value k-point, away from Γ, VASP relaxed nine defect structures with PBEsol, and then, with r²SCAN+rVV10, the best at each charge that the defect held. A relaxation stops, often at its first step in the second functional, once it is predicted to gain under 4 meV more in the first or 8 meV in the second, and that gain is counted. One that runs out of steps may have up to 50 meV left. The size correction (after Kumagai and Oba) uses a static permittivity of 9.6 to 9.7 by axis.", "Only the nearest neighbours are listed, so longer bonds may be left out.", "The remaining notes are on the crystal's structure and ground state.", "The gap in r²SCAN+rVV10 is typically 20 to 30% too narrow, by our tests."], "caution": "The crystal's structure or ground state is in some doubt; see the notes after the results.", "structure": {"cell": {"a": 4.057, "b": 8.147, "c": 11.548}, "sites": [["Cd", "2a", 0, 0, 0], ["Zn", "2a", 0, 0, 0.4969], ["Zn", "4e", 0.5, 0.2486, 0.2477], ["Se", "2b", 0.5, 0, 0.3722], ["Se", "2b", 0.5, 0, 0.8606], ["Se", "4d", 0, 0.2381, 0.6284]], "relaxed_in": "r²SCAN+rVV10", "starting_structure": "a calculated one from the Materials Project"}, "values": {"host_band_gap_eV": 2.03, "stable_charges": [0, -1], "transition_levels": [{"charges": "0/-1", "above_valence_band_eV": 0.06, "below_conduction_band_eV": 1.97, "kind": "shallow acceptor"}], "formation_energy_with_fermi_level_at_valence_band_top_eV": {"+1": 1.24, "0": 0.9, "-1": 0.96}, "formation_energy_with_fermi_level_in_mid_gap_eV": -0.06, "growth_for_these_energies": {"favours_the_defect": "most", "chemical_potentials_from_elements_at_0_K_eV": {"Li": -2.13, "Cd": -1.45}, "in_equilibrium_with": ["the phases into which the crystal would decompose, in its place", "elemental Se", "solid CdSe from the Materials Project", "solid Li₂Se from the Materials Project"]}}, "ground_state": {"method": "r²SCAN+rVV10", "program": "our DFT code", "energy_above_hull_meV_per_atom": 19, "magnetic_order": "none"}, "notes_on_the_results": {"notes": ["Aligned by the mean electrostatic potential, HSE06's valence-band top lies 0.30 eV below r²SCAN+rVV10's, and its conduction-band bottom 0.27 eV above r²SCAN+rVV10's, whose gap is 1.46 eV with the supercell's settings. Unless it is said below, a deep level stays put while those edges move, so its depth changes by that edge's shift.", "The level (0/−1) is shallow: no deeper state of its hole was found by a search that began in PBEsol, and a hydrogen-like model with a calculated band mass of 0.4 free-electron masses binds it by roughly 0.058 eV. No positive state was found to be stable in the gap (though the crossing (+1/−1) lies only 0.14 eV inside the valence band).", "At a charge of −1, it has 4 Se at 2.46 Å, where Cd had 4 Se at 2.59 Å.", "At a charge of +1 it or the atoms near it can rearrange, but the best such structure that was found misses being stable by 0.33 eV where it comes nearest: it has 4 Se at 2.36 to 2.53 Å, where Cd had 4 Se at 2.59 Å, and lies 0.6 Å off the site, and 2 Se atoms have moved 0.8 Å towards the defect's site, and two Se have formed a bond of 2.50 Å.", "These energies put the crystal 19 meV per atom above its competing phases of other formulas, which is within the functional's error, so it is taken as level with them, which narrows the chemical potentials' range or fixes them.", "With the Fermi level less than 1.07 eV below the conduction-band bottom its energy is below zero, so it would form until it had pushed the Fermi level back.", "The remaining notes are on the crystal's structure and ground state.", "Another structure of this formula, one from the Materials Project in space group P-43m, lies 6 meV per atom below the crystal."]}, "run_times": {"this_property": ["Our DFT code, r²SCAN single point, 2 runs (8 atoms): 9 s (54 k-points) and 20 s (224 k-points) on 4 vCPUs (AMD EPYC).", "Our DFT code, r²SCAN single point with band energies, 2 runs (8 atoms, 54 k-points): 8 s (bands at 4 k-points) and 14 s (bands at 76 k-points) on 4 vCPUs (AMD EPYC).", "Our DFT code, HSE06 single point (8 atoms, 54 k-points): 24 s on 16 vCPUs (AMD EPYC).", "Our DFT code, r²SCAN single point with band energies (8 atoms, 96 k-points, bands at 4 k-points): 11 s on 4 vCPUs (Intel Xeon).", "Our DFT code, r²SCAN DFPT Γ-point phonons, permittivity and Born charges with their ground state (8 atoms, 80 k-points, 539-point k-mesh for the density and further k-points of its own for the field's response): 2.6 min on 16 vCPUs (Intel Xeon).", "pydefect, finite-size charge corrections, 8 runs: 2 to 3 s each on 4 vCPUs (Intel Xeon), summing to 17 s.", "Its runs, timed or not, include those on the perfect crystal, and any on an element, but not those behind its hull of competing phases."]}}